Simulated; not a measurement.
{"formula": "Sr4Ni", "space_group": "Cmce", "property": "optical response and colour of a metal", "method": {"name": "r²SCAN+rVV10", "program": "dft", "known_error": "In our tests on 21 metals, its reflectance near 633 nm missed the measured one by 4 percentage points in the median, but by 19 to 28 in copper, TiN and AuAl₂, and in an earlier test by 38 in VN."}, "notes": ["The spectrum is that of independent particles, without local fields or spin–orbit coupling. The free electrons' damping isn't calculated, but taken as 0.1 eV. The transitions between bands are smeared by 0.1 eV, and their lifetimes, which would smooth peaks and dips, are left out.", "A reflectance is a flat surface's at normal incidence, and the colour is that of its mirror reflection in daylight. They and ε are means over polarisations. The film is free-standing and has that mean ε, and the sunlight is AM1.5G. The sphere is far smaller than the wavelength, and a value for a range is a mean over photon energy.", "Local fields would change ε most for light polarised perpendicular to its layers.", "The lowest plasmon is taken as the first energy at which ε₁ rises through zero with an ε₂ under 2, or under 5 if that zero is sharp. The strongest peak of energy loss can lie far higher."], "structure": {"cell": {"a": 8.428, "b": 14.849, "c": 7.015}, "sites": [["Sr", "8e", 0.25, 0.0772, 0.25], ["Sr", "8f", 0, 0.1642, 0.7745], ["Ni", "4a", 0, 0, 0]], "relaxed_in": "r²SCAN+rVV10", "starting_structure": "a calculated one from the Alexandria database"}, "values": {"unscreened_plasma_energy_of_free_electrons_eV": 1.89, "least_unscreened_plasma_energy_over_polarisations_eV": 1.72, "polarisation_of_plasmon_and_onset": "along c", "lowest_plasmon_eV": 5.05, "interband_onset_eV": null, "reflectance_percent": {"450 nm": 62, "550 nm": 62, "633 nm": 64, "650 nm": 64}, "permittivity_at_633_nm": {"ε1": -7.8, "ε2": 8.9}, "interband_ε2": {"0.5 eV": 67, "0.75 eV": 46, "1 eV": 28, "1.25 eV": 21, "1.5 eV": 14, "2 eV": 8.4, "3 eV": 2.9, "5 eV": 1.2}, "plasmonic_quality_−ε1/ε2_at_633_nm": 0.88, "colour_CIELAB": {"L*": 83, "a*": 0, "b*": 0, "C*": 0}, "sunlight_absorbed_by_an_opaque_piece_percent": 35, "daylight_through_a_10_nm_film_percent": 47, "width_of_hyperbolic_range_eV": 0.0, "absorption_of_a_small_sphere_in_water_um2_per_um3": {"400 to 700 nm": 51, "700 to 1350 nm": 7.4}, "mean_interband_ε2_from_800_to_2500_nm": 33}, "ground_state": {"method": "r²SCAN+rVV10", "program": "dft", "energy_above_hull_meV_per_atom": 52, "magnetic_order": "none"}, "notes_on_the_results": {"notes": ["The free electrons' plasma energy is 1.89 eV (1.8 along a, 1.7 along b and 2.1 along c). The plasmon is given for light polarised along c, where the crystal conducts best. That polarisation's ε₁ first rises through zero at 0.31 eV, but with an ε₂ of 79 that is too damped to count as a plasmon. The lowest zero that is sharp, or has little loss, is the plasmon at 5.05 eV. By axis, the lowest plasmons are: 5.07 eV (a zero at 0.10 eV is too damped) along a, 5.07 eV (a zero at 0.12 eV is too damped) along b and 5.05 eV (a zero at 0.31 eV is too damped) along c.", "Up to 8 eV, the mean ε₂ of the transitions between bands has a local peak of 1.7 at 6.2 eV. For light polarised along c, the ε₂ of the transitions between bands is already over 1 at 0.3 eV, the lowest energy that is looked at, so no onset is given. A clear window, in which it stays under 1 just above the plasmon, is looked for only where the plasmon lies under 5 eV.", "At 633 nm, depending on the polarisation, it reflects 67% along a, 64% along b and 60% along c, a contrast of 8 points by the unrounded values.", "Between 0.5 and 5 eV, a small sphere of it in water absorbs with its most prominent peak at 3.32 eV, where its cross-section for each volume is 144 μm² per μm³ and ε is −3.1 + 2.2i for the polarisation that absorbs most. The sphere's plasmon needs ε₁ near −3.5 and a small ε₂.", "From 7.01 eV to 7.71 eV, ε₁ is negative for one polarisation and positive for another, and that is the widest of several such stretches. But to count as hyperbolic it has to be larger in size than ε₂ in both, and no such range is 0.05 eV wide. Within that stretch it comes nearest at 7.10 eV, where ε is 0.01 + 1.2i along a, −0.13 + 1.3i along b and 0.12 + 1.1i along c."]}, "run_times": {"this_property": ["r²SCAN+rVV10 single point with independent-particle optics (10 atoms, 150 k-points, 164 empty bands, k·p interpolation between the k-points): 11 min on 16 vCPUs (AMD EPYC)."]}}